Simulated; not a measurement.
{"formula": "C2H8N6O2", "space_group": "Pna2_1", "property": "electric field gradients and quadrupole couplings", "method": {"name": "r²SCAN+rVV10", "program": "dft", "known_error": "In our tests on 74 crystals, 83 quadrupole couplings of various elements lay typically 10% from the measured ones, and within 25% four times in five, though small ones can be far off."}, "notes": ["The gradients are for atoms at rest. Vzz is the tensor's principal value of largest size. A coupling is the size of eQVzz/h, for the isotope's tabulated quadrupole moment Q (Stone, IAEA, INDC(NDS)-0833, 2021). A site's number counts its element's sites in the structure's order.", "Our tests had no ²H, and no ¹⁴N in a molecule. Where water or a CH₃, NH₃ or NH₄ group turns, a measured coupling is an average, and can be far smaller.", "The remaining notes are on the crystal's structure and ground state.", "In a crystal of molecules, the gap in r²SCAN+rVV10 was typically 35 to 45% narrower than by G₀W₀ in our tests."], "caution": "Some of these results are doubtful; see the notes after them.", "structure": {"cell": {"a": 9.244, "b": 4.517, "c": 14.101}, "sites": [["C", "4a", 0.0081, 0.0699, 0], ["C", "4a", 0.213, 0.5591, 0.3475], ["H", "4a", 0.0115, 0.6542, 0.6699], ["H", "4a", 0.0152, 0.743, 0.8983], ["H", "4a", 0.059, 0.4392, 0.5844], ["H", "4a", 0.0972, 0.2688, 0.8083], ["H", "4a", 0.1977, 0.288, 0.0357], ["H", "4a", 0.1676, 0.0611, 0.2495], ["H", "4a", 0.1761, 0.7726, 0.179], ["H", "4a", 0.2202, 0.2444, 0.453], ["O", "4a", 0.0807, 0.5248, 0.3333], ["O", "4a", 0.1237, 0.9656, 0.5156], ["N", "4a", 0.0291, 0.4612, 0.1139], ["N", "4a", 0.0736, 0.9095, 0.9302], ["N", "4a", 0.0898, 0.2651, 0.0478], ["N", "4a", 0.2043, 0.2399, 0.7948], ["N", "4a", 0.2217, 0.9089, 0.9198], ["N", "4a", 0.2369, 0.9104, 0.2208]], "relaxed_in": "r²SCAN+rVV10", "starting_structure": "a measured one from the Crystallography Open Database"}, "values": {"sites": {"C1": {"Vzz_1e21_V_per_m2": 2.58, "asymmetry": 0.23}, "C2": {"Vzz_1e21_V_per_m2": 2.6, "asymmetry": 0.23}, "H1": {"Vzz_1e21_V_per_m2": 3.52, "asymmetry": 0.17, "isotope": "2H", "quadrupole_coupling_size_MHz": 0.243, "highest_NQR_line_MHz": 0.193}, "H2": {"Vzz_1e21_V_per_m2": 2.69, "asymmetry": 0.29, "isotope": "2H", "quadrupole_coupling_size_MHz": 0.186, "highest_NQR_line_MHz": 0.153}, "H3": {"Vzz_1e21_V_per_m2": 3.46, "asymmetry": 0.17, "isotope": "2H", "quadrupole_coupling_size_MHz": 0.239, "highest_NQR_line_MHz": 0.189}, "H4": {"Vzz_1e21_V_per_m2": 3.18, "asymmetry": 0.22, "isotope": "2H", "quadrupole_coupling_size_MHz": 0.22, "highest_NQR_line_MHz": 0.177}, "H5": {"Vzz_1e21_V_per_m2": 3.12, "asymmetry": 0.22, "isotope": "2H", "quadrupole_coupling_size_MHz": 0.216, "highest_NQR_line_MHz": 0.174}, "H6": {"Vzz_1e21_V_per_m2": 3.51, "asymmetry": 0.19, "isotope": "2H", "quadrupole_coupling_size_MHz": 0.243, "highest_NQR_line_MHz": 0.193}, "H7": {"Vzz_1e21_V_per_m2": 3.05, "asymmetry": 0.21, "isotope": "2H", "quadrupole_coupling_size_MHz": 0.211, "highest_NQR_line_MHz": 0.169}, "H8": {"Vzz_1e21_V_per_m2": 2.71, "asymmetry": 0.29, "isotope": "2H", "quadrupole_coupling_size_MHz": 0.187, "highest_NQR_line_MHz": 0.154}, "O1": {"Vzz_1e21_V_per_m2": 12.0, "asymmetry": 0.95, "isotope": "17O", "quadrupole_coupling_size_MHz": 7.41, "highest_NQR_line_MHz": 1.98}, "O2": {"Vzz_1e21_V_per_m2": 11.9, "asymmetry": 0.93, "isotope": "17O", "quadrupole_coupling_size_MHz": 7.38, "highest_NQR_line_MHz": 1.97}, "N1": {"Vzz_1e21_V_per_m2": -11.7, "asymmetry": 0.77, "Vzz_axis": "at 63° to the line to its nearest atom, an H", "isotope": "14N", "quadrupole_coupling_size_MHz": 5.78, "highest_NQR_line_MHz": 5.44}, "N2": {"Vzz_1e21_V_per_m2": -12.3, "asymmetry": 0.64, "Vzz_axis": "at 83° to the line to its nearest atom, an H", "isotope": "14N", "quadrupole_coupling_size_MHz": 6.06, "highest_NQR_line_MHz": 5.51}, "N3": {"Vzz_1e21_V_per_m2": -10.8, "asymmetry": 0.63, "Vzz_axis": "at 89° to the line to its nearest atom, an H", "isotope": "14N", "quadrupole_coupling_size_MHz": 5.32, "highest_NQR_line_MHz": 4.83}, "N4": {"Vzz_1e21_V_per_m2": -10.6, "asymmetry": 0.59, "Vzz_axis": "at 88° to the line to its nearest atom, an H", "isotope": "14N", "quadrupole_coupling_size_MHz": 5.25, "highest_NQR_line_MHz": 4.72}, "N5": {"Vzz_1e21_V_per_m2": -12.2, "asymmetry": 0.63, "Vzz_axis": "at 82° to the line to its nearest atom, an H", "isotope": "14N", "quadrupole_coupling_size_MHz": 6.04, "highest_NQR_line_MHz": 5.47}, "N6": {"Vzz_1e21_V_per_m2": -12.0, "asymmetry": 0.8, "Vzz_axis": "at 67° to the line to its nearest atom, an H", "isotope": "14N", "quadrupole_coupling_size_MHz": 5.95, "highest_NQR_line_MHz": 5.65}}}, "ground_state": {"method": "r²SCAN+rVV10", "program": "dft", "energy_above_hull_meV_per_atom": 208, "magnetic_order": "none"}, "notes_on_the_results": {"notes": ["By Löwdin's projections, N2's p orbital along the axis of Vzz holds 1.71 electrons, and the two across it 1.16 each on average; N5's p orbital along the axis of Vzz holds 1.71 electrons, and the two across it 1.16 each on average; N6's p orbital along the axis of Vzz holds 1.79 electrons, and the two across it 1.16 each on average. These counts move charge from anions to cations, so they compare only between sites with like neighbours, and to about 0.03 electron. In our tests such counts followed large changes of a gradient, but not always those of about 10%.", "Where the asymmetry is near 1, Vzz's sign and axis say little."]}, "run_times": {"this_property": ["r²SCAN+rVV10 single point with electric field gradients (72 atoms, 72 k-points): 47 s on 16 vCPUs (Intel Xeon).", "r²SCAN+rVV10 single point (72 atoms, 72 k-points): 71 s on 16 vCPUs (Intel Xeon).", "Together these used 31 vCPU-minutes."]}}